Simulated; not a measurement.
{"step": "CH3NC* → CH2NC* + H*", "face": "Cu(111)", "about": "Part of a network of reactions for the thermal atomic layer deposition of Cu on itself. The slab was cut from the crystal at rev-vdW-DF2's lattice (a = 3.608 Å), and is 6.2 Å thick, with its lowest 50% of atoms held. In rev-vdW-DF2's tests of this slab with Cl, CO and an adatom, a finer k-mesh than the energies' moved an energy of adsorption by up to 0.02 eV (1.4%), a wider cell (where the site was the same) by 0.03 eV (2.2%), and more held layers by 0.04 eV (3.0%), where the percentages are of those energies' mean size.", "method": "Plane-wave PAW DFT in our DFT code. rev-vdW-DF2 made the structures and vibrations, from starts that learned potentials proposed, and r²SCAN+rVV10, optB88-vdW and RPBE are single points on those structures. optB88-vdW is close kin to rev-vdW-DF2, so their agreement shows little, and RPBE has no dispersion, so it binds large fragments too weakly. A star marks what is adsorbed. Each fragment is alone in its cell on a clean face, where a film that grows is crowded and rough. Energies are electronic, with no zero-point energy unless they say so. The slab is Cu64, with its lowest 32 atoms held, in a cell of 0.90 nm² by 25 Å, with a dipole correction. Its k-mesh is 2×2 shifted for structures and 4×4 shifted for energies, which are extrapolated from a Gaussian smearing of 0.2 eV. Each energy had a search for lower electronic states. rev-vdW-DF2's also tested for a magnet, and the other methods have spin only where it found one. Wavenumbers are with the slab held still, so by the reduced mass the stretch of a bond to one of its atoms is too low, by up to about half where that atom is much the lighter. Reactants and products are each at their lowest found, and apart, from runs that aren't among those timed here. Atoms count as bonded within 1.22 times the sum of their covalent radii plus 0.1 Å, and hollows of different stacking aren't told apart.", "search": "The learned potential PET-MAD began 18 scans and 40 guesses with the bonds half made, and refined the lowest, which it also tried at 24 other places. Another learned potential climbed from 32 copies of the lowest tops. DFT tried 3 of the lowest paths, and a lower one may exist. Moves between sites and conformers are taken to be faster than the step. One calculator jumped between all these structures, which is the likely cause of any warning on its trajectory's energy.", "known_errors": ["Against 15 barriers of small molecules on Ru, Rh, Ir and NiAl, derived from measurements (three are those of functionals that match molecular beams, one of them RPBE), the mean absolute error was 0.41 eV (46% of the mean size) in rev-vdW-DF2, 0.50 (55%) in r²SCAN+rVV10, 0.35 (39%) in optB88-vdW and 0.16 (18%) in RPBE. On average rev-vdW-DF2 put the 7 from the gas 0.56 eV (77%) too low, the 5 splittings on the surface 0.29 eV (31%) too low and the 3 recombinations 0.28 eV (22%) too high. In rev-vdW-DF2, 29 differences between them of over 0.2 eV (0.87 on average) were 58% off, and 86% had the right sign. So rev-vdW-DF2 missed our pass mark (0.2 eV and 25%, with differences under 50% off and 85% right in sign). RPBE met it. Trends between faces are barely tested. No measured case had a halogen, a precursor or a large ligand, or was on Mo or a silicide.", "A random 162 steps were searched again on PET-MAD alone, about three times as hard and from another seed. In rev-vdW-DF2 its top was over 0.1 eV lower (about 14% of a typical barrier) in 24, and that much higher in 11. Only 10 of the lower ones were converged saddles that lead to the products, and those were at most 0.5 eV lower.", "As a test of the program alone, VASP made r²SCAN+rVV10 single points on the same structures for 1099 steps of smaller fragments without spin. Its barriers differed from our DFT code's by a mean 0.004 eV (0.6% of their mean size), and by at most 0.03."], "outcome": "The top is a saddle that was converged on DFT's forces, with a negative curvature along its mode. DFT relaxations from its two sides gave the structures before and after it. Those could stop at 0.05 eV/Å, so either may be a shelf and no true minimum.", "top_above_the_reactants_eV": {"rev-vdW-DF2": 1.46, "r²SCAN+rVV10": 1.47, "optB88-vdW": 1.5, "RPBE": 1.68, "range": "0.22 eV, 14% of their mean size (0.04 eV without RPBE)"}, "reaction_energy_eV": {"rev-vdW-DF2": 0.81, "r²SCAN+rVV10": 0.75, "optB88-vdW": 0.85, "RPBE": 0.85, "range": "0.10 eV, 12% of their mean size (0.10 eV without RPBE)", "signs": "agree"}, "rates": {"about": "By transition-state theory, at kT/h over the highest in free energy of the top and the two sides, with no tunnelling, diffusion or count of equivalent paths. Where two fragments meet, a constant is per site, and is to be multiplied by both coverages. The adsorbate's atoms vibrate harmonically on a rigid slab, with imaginary modes and those under 50 cm⁻¹ raised to that, which understates the entropy of what is loosely bound.", "°C": [200, 300, 400], "forward": {"rev-vdW-DF2_zero_point_change_to_the_top_eV": -0.21, "rev-vdW-DF2_prefactor_over_the_top_at_300_°C_per_s": "7.3e+11", "log10_rate_constant_per_s": {"rev-vdW-DF2": [-1.5, 0.9, 2.6], "r²SCAN+rVV10": [-1.6, 0.8, 2.5], "optB88-vdW": [-1.9, 0.6, 2.3], "RPBE": [-3.8, -1.0, 0.9], "range": [2.3, 1.9, 1.7], "range_without_RPBE": [0.4, 0.3, 0.3]}}, "backward": {"rev-vdW-DF2_zero_point_change_to_the_top_eV": -0.06, "rev-vdW-DF2_prefactor_over_the_top_at_300_°C_per_s": "4.0e+12", "log10_rate_constant_per_s": {"rev-vdW-DF2": [6.2, 7.4, 8.2], "r²SCAN+rVV10": [5.5, 6.8, 7.7], "optB88-vdW": [6.3, 7.5, 8.3], "RPBE": [4.4, 5.8, 6.9], "range": [1.9, 1.7, 1.4], "range_without_RPBE": [0.8, 0.7, 0.6]}}}, "in_rev-vdW-DF2": {"apart": {"CH3NC*": "C to 3 Cu", "CH2NC*": "C to 3 Cu", "H*": "H to 3 Cu"}, "along_the_path": {"before": {"eV_against_the_top_on_the_structures_mesh": -1.46, "parting_C3–H5_Å": 1.11, "bonded": "C to 3 Cu"}, "top": {"eV_against_the_top_on_the_structures_mesh": 0.0, "parting_C3–H5_Å": 1.96, "bonded": "C to 3 Cu; H to 2 Cu"}, "after": {"eV_against_the_top_on_the_structures_mesh": -0.67, "parting_C3–H5_Å": 4.82, "bonded": "C to 3 Cu; H to 3 Cu"}}, "at_the_top": {"bonds_to_the_slab_Å": {"C1–Cu(s)": [1.94, 2.08, 2.1], "H5–Cu(s)": [1.74, 1.8]}, "own_bonds_Å": {"C1–N2": 1.22, "N2–C3": 1.32, "C3–H4": 1.09, "C3–H6": 1.09}, "bader_charge_e": -0.53, "bader_charges_e": {"C1": 0.39, "N2": -1.36, "C3": 0.48, "H4": 0.08, "H5": -0.18, "H6": 0.08}, "work_function_eV": {"clean": 5.02, "with_it": 4.51}, "d_band_centre_of_the_bonded_atoms_when_clean_eV": -2.44, "largest_move_of_a_slab_atom_Å": 0.19, "wavenumbers_cm-1": "565i 63 133 165 259 279 293 385 514 628 778 930 1081 1157 1416 1808 3017 3115", "structure_Å": "C1 0.00 0.00 1.41; N2 0.26 -0.70 2.38; C3 0.72 -1.78 2.98; H4 0.03 -2.40 3.56; H5 1.09 -2.73 1.31; H6 1.78 -1.79 3.26; Cu(s) -1.38 -0.75 0.02; Cu(s) -0.11 1.50 0.19; Cu(s) 1.23 -0.71 -0.11; Cu(s) -0.08 -3.01 0.05; Cu(s) 2.41 -2.95 0.09"}}, "run_times": ["a search for a fragment's poses with the learned potential PET-MAD (70 atoms): 413 s on 16 vCPUs (AMD EPYC).", "a search for a step's saddles with the learned potential PET-MAD (70 atoms): 1,457 s on 16 vCPUs (Intel Xeon).", "rev-vdW-DF2 search for a saddle and its ends in our DFT code, with the learned potential PET-MAD choosing the steps (70 atoms): 1,208 s on 16 vCPUs (AMD EPYC).", "rev-vdW-DF2 relaxation of a slab in our DFT code (64 atoms): 33 s on 16 vCPUs (AMD EPYC).", "rev-vdW-DF2 single point on a slab in our DFT code, with a search for lower electronic states, 3 runs (64 to 70 atoms): 22 to 448 s each on 16 vCPUs (AMD EPYC).", "r²SCAN+rVV10 single point on a slab in our DFT code, with a search for lower electronic states, 2 runs (64 to 70 atoms): 210 to 304 s each on 16 vCPUs (AMD EPYC).", "optB88-vdW single point on a slab in our DFT code, with a search for lower electronic states, 2 runs (64 to 70 atoms): 73 to 134 s each on 16 vCPUs (Intel Xeon).", "RPBE single point on a slab in our DFT code, with a search for lower electronic states, 2 runs (64 to 70 atoms): 50 to 140 s each on 16 vCPUs (AMD EPYC, Intel Xeon).", "searches for saddles and their ends with a learned potential, and not DFT (70 atoms): 16 s on one shared H100.", "rev-vdW-DF2 force constants of an adsorbate by finite differences in our DFT code (70 atoms): 629 s on 16 vCPUs (AMD EPYC)."]}